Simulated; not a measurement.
{"formula": "CsFeAlF6", "space_group": "Pnma", "property": "orbital make-up of the electronic states", "method": {"name": "r²SCAN+U (U = 2.5 eV on Fe), with Löwdin's projections of the states", "program": "our DFT code", "known_error": "In our tests on eleven compounds of Cr to Ni, VASP's U, which acts on other orbitals than our DFT code's, gave the d states 1 to 9 points more of the valence edge, in one made the lowest empty state another band's, and moved the d states' centre up by up to 0.4 eV and the anion's p down by up to 0.6 in the five where those were compared, while another choice of orbitals often changes a share by 10 to 60% of itself."}, "notes": ["Our DFT code projects the states on free atoms' orbitals, made orthogonal by Löwdin's method, and our own script averages over energy, so counts and shares are approximate.", "A shell's centre is the mean energy of the middle 80% of its filled states, over all its element's atoms, and its marks are the means around their 10% and 90% points. Its count includes its share of the bonds, so a formally empty shell has one too.", "What a shell has below the lowest energy that is counted, as in the 2s bands of N, O and F, is left out, so its count can be short.", "Energies are from the valence-band top, and states are counted down to −12 eV, or −17 for Cs 5p. A shell may have gaps between its marks, so its centre is a mean and needn't be a level. Weight in a distant band can pull a mark far out, and the centre too.", "The U lowers the filled states of the shell that it acts on and raises the empty ones, so these figures depend on its size.", "The shares of the highest filled and the lowest empty state are means over any states that are degenerate with them. Those within 0.3 eV can differ, since a flatter band nearby can outweigh that state.", "The rest of the states lies in shells that aren't named, such as most elements' outer s, or in no orbital, as between the atoms. Most metals' empty p shells aren't projected on, so their neighbours' counts and shares take in part of that weight.", "The empty d shell of Cs isn't projected on, so the other atoms' shares take in part of that weight.", "These states are calculated without spin–orbit coupling, which would split Cs 5p.", "The remaining notes are on the crystal's structure and ground state.", "In our tests on five chlorides and bromides, the gap in r²SCAN with a U was up to 1.5 eV too narrow. We have tested no fluoride, whose gap may be several eV too narrow.", "r²SCAN+U can choose the wrong magnetic order, or give one to a crystal that really has none."], "caution": "The crystal's structure or ground state is in some doubt; see the notes after the results.", "values": {"filled_shells": {"Cs 5p": {"electrons_per_atom": 6.0, "centre_eV": -7.85, "lower_mark_eV": -8.1, "upper_mark_eV": -6.5}, "Fe 3d": {"electrons_per_atom": 6.1, "centre_eV": -3.19, "lower_mark_eV": -6.5, "upper_mark_eV": -0.3}, "Al 3p": {"electrons_per_atom": 0.5, "centre_eV": -7.0, "lower_mark_eV": -8.4, "upper_mark_eV": -5.2}, "F 2p": {"electrons_per_atom": 5.7, "centre_eV": -5.38, "lower_mark_eV": -7.4, "upper_mark_eV": -4.0}}, "shares_within_0.3_eV_of_the_valence_band_top_percent": {"Fe 3d": 95, "F 2p": 5, "the rest": 1}, "shares_within_0.3_eV_of_the_conduction_band_bottom_percent": {"Fe 3d": 96, "F 2p": 3, "the rest": 1}, "shares_of_the_highest_filled_state_percent": {"Fe 3d": 94, "F 2p": 5, "the rest": 1}, "shares_of_the_lowest_empty_state_percent": {"Fe 3d": 96, "F 2p": 3, "the rest": 1}}, "structure": {"cell": {"a": 7.21, "b": 7.147, "c": 10.196}, "sites": [["Cs", "4c", 0.0168, 0.25, 0.367], ["Fe", "4c", 0.2288, 0.25, 0.7402], ["Al", "4a", 0, 0, 0], ["F", "4c", 0.0278, 0.25, 0.0348], ["F", "4c", 0.4701, 0.25, 0.8351], ["F", "8d", 0.1455, 0.0202, 0.8581], ["F", "8d", 0.2013, 0.5451, 0.0992]], "relaxed_in": "r²SCAN+U (U = 2.5 eV on Fe)", "starting_structure": "a guess, made by putting other elements into another crystal's structure, and relaxing or resizing it with learned potentials"}, "ground_state": {"method": "r²SCAN+U", "program": "our DFT code", "energy_above_hull_meV_per_atom": 0, "magnetic_order": "antiferromagnetic"}, "notes_on_the_results": {"notes": ["The highest energy at which Cs 5p holds most of the states is −7.66 eV, with no empty range between that and the next filled states.", "The remaining notes are on the crystal's structure and ground state.", "The electrons with a U may settle in several states, and this is the lowest that a search found in this cell."]}, "run_times": {"this_property": ["Our DFT code, r²SCAN+U single point with density of states (36 atoms, 48 k-points, 384-point k-mesh for the density of states, spin-polarised): 14 min on 16 vCPUs (Intel Xeon)."]}}